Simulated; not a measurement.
{"formula": "Mn2TaAl", "space_group": "P4/mmm", "property": "plasma frequency and Fermi velocity", "method": {"name": "r²SCAN", "program": "The DFT code and BoltzTraP2 26.3.1", "known_error": "In our tests on 28 metals, its plasma frequencies missed the measured ones by 13% in the median and were mostly too high, most of all in the magnets Fe and FeSn, at 1.7 and 2.6 times the measured."}, "notes": ["BoltzTraP2 interpolated the bands from 315 irreducible k-points. The sums over the Fermi surface are at 300 K, without spin–orbit coupling. The plasma frequency is Drude's, unscreened. All electrons are taken to have one mean free path λ, which isn't calculated. Correlations that make electrons heavier are left out.", "These are the figures of the magnetic order that is given, and can change much with that order.", "The remaining notes are on the crystal's structure and ground state.", "The magnetic orders were compared without spin–orbit coupling, which is strong on Ta, and can change which is lowest.", "r²SCAN can give a metal moments that are too large, or that the real one lacks, and can choose the wrong order."], "caution": "The crystal's structure or ground state is in some doubt; see the notes after the results.", "structure": {"cell": {"a": 4.279, "c": 3.165}, "sites": [["Mn", "2e", 0, 0.5, 0.5], ["Ta", "1a", 0, 0, 0], ["Al", "1c", 0.5, 0.5, 0]], "relaxed_in": "r²SCAN", "starting_structure": "a calculated one from the Open Quantum Materials Database"}, "values": {"plasma_frequency_eV": 4.06, "rms_fermi_velocity_1e5_m_per_s": 4.57, "resistivity_times_mean_free_path_1e-16_ohm_m2": 14.4, "lowest_plasma_frequency_eV": 3.7, "highest_plasma_frequency_eV": 4.7, "resistivity_times_mean_free_path_along_best_axis_1e-16_ohm_m2": 11.1, "resistivity_times_mean_free_path_along_worst_axis_1e-16_ohm_m2": 16.9, "spin_polarisation_of_current_percent": 60}, "ground_state": {"method": "r²SCAN", "program": "dft", "energy_above_hull_meV_per_atom": 60, "magnetic_order": "ferrimagnetic"}, "notes_on_the_results": {"notes": ["The plasma frequency is 3.70 eV in the ab plane and 4.70 along c, with a root mean square of 4.06.", "The resistivity times λ is 16.9 × 10⁻¹⁶ Ω m² in the ab plane and 11.1 along c, with a harmonic mean of 14.4.", "The mean plasma frequency is 3.63 eV for the majority spin and 1.81 eV for the minority spin, which add in squares. In these sums the two spins have 0.31 and 0.12 states per eV and atom, with root-mean-square velocities of 4.83 and 3.85 × 10⁵ m/s. With one relaxation time, the current's spin polarisation is 60%, in favour of the majority spin.", "The remaining notes are on the crystal's structure and ground state.", "Another structure of this formula, one from the Materials Project in space group Fm-3m, lies 35 meV per atom below the crystal."]}, "run_times": {"this_property": ["r²SCAN single point with band energies, 3 runs (4 atoms, 3,630 k-points, spin-polarised): from 7 s (bands at 320 k-points) to 9 s (bands at 315 k-points) on 16 vCPUs (AMD EPYC), summing to 24 s.", "BoltzTraP2, band interpolation and Boltzmann transport, 2 runs (4 atoms, 9 bands): 5 s (135 irreducible k-points) and 7 s (315 irreducible k-points) on 4 vCPUs (AMD EPYC).", "Together these used 7.2 vCPU-minutes."]}}